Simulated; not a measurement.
{"formula": "ScTaNbO6", "space_group": "P4_2nm", "property": "infrared spectrum", "method": {"name": "r²SCAN, from the harmonic vibrations at Γ and the Born charges, with those charges from Berry phases, and with the electronic permittivity in HSE06", "program": "dft", "known_error": "In our tests of r²SCAN on 200 measured infrared and Raman lines of 41 crystals, half of the frequencies were within 1.6% and nine in ten within 7%, soft ones worst, but no intensity was compared with a measurement; none of those tests was on a magnet."}, "notes": ["In our tests HSE06's electronic permittivity was 5% below the measured one in MnO, and 7 to 25% below PBEsol+U's in four oxides.", "By symmetry, the optical modes are 3B1 + 9B2, seen in Raman spectra alone; 8A1 + 14E, seen in both Raman and infrared spectra; and 3A2, seen in neither.", "Only a few kinds of bond are examined in naming a mode's motion, so it may also stretch others.", "The magnetic order has less symmetry than the atoms, and the modes are averaged over its domains, so any splitting that it causes is left out.", "The lines are at their harmonic, transverse frequencies. Stability away from Γ wasn't calculated. Intensities are areas, averaged over directions and for a mole of the formula as it's written. A relative one has the largest as 100, and is null where symmetry forbids the line. Brackets give the direction of the field that is absorbed. Only the main shares of the kinetic energy are given.", "The values leave out spin–orbit coupling.", "The remaining notes are on the crystal's structure and ground state.", "r²SCAN can choose the wrong magnetic order, or give one to a crystal that really has none."], "caution": "Some of these results are doubtful; see the notes after them.", "structure": {"cell": {"a": 4.76, "c": 9.443}, "sites": [["Sc", "2a", 0, 0, 0], ["Ta", "2a", 0, 0, 0.3395], ["Nb", "2a", 0, 0, 0.6691], ["O", "4c", 0.1932, 0.1932, 0.4943], ["O", "4c", 0.2013, 0.2013, 0.1772], ["O", "4c", 0.2061, 0.2061, 0.8321]], "relaxed_in": "r²SCAN", "starting_structure": "a calculated one from the Alexandria database"}, "values": {"infrared_active_lines": 22, "strongest_line_cm-1": 176, "its_intensity_km_per_mol": 3682, "total_intensity_km_per_mol": 15078, "highest_polar_longitudinal_frequency_cm-1": 825, "lines": [{"frequency_cm-1": 59, "symmetry": "E (⊥ c)", "relative_intensity": 6, "raman_active": true, "kinetic_energy": "Ta 68%, Nb 26%"}, {"frequency_cm-1": 115, "symmetry": "B2", "relative_intensity": null, "raman_active": true, "kinetic_energy": "Ta 64%, Nb 16%"}, {"frequency_cm-1": 125, "symmetry": "E (⊥ c)", "relative_intensity": 18, "raman_active": true, "kinetic_energy": "Sc 44%, Nb 32%"}, {"frequency_cm-1": 130, "symmetry": "B1", "relative_intensity": null, "raman_active": true, "kinetic_energy": "O 100%"}, {"frequency_cm-1": 176, "symmetry": "E (⊥ c)", "relative_intensity": 100, "raman_active": true, "kinetic_energy": "O 73%, Ta 17%"}, {"frequency_cm-1": 185, "symmetry": "A2", "relative_intensity": null, "raman_active": false, "kinetic_energy": "O 100%"}, {"frequency_cm-1": 206, "symmetry": "B2", "relative_intensity": null, "raman_active": true, "kinetic_energy": "Nb 56%, Ta 23%, O 16%"}, {"frequency_cm-1": 211, "symmetry": "E (⊥ c)", "relative_intensity": 3, "raman_active": true, "kinetic_energy": "O 59%, Nb 25%"}, {"frequency_cm-1": 219, "symmetry": "A2", "relative_intensity": null, "raman_active": false, "kinetic_energy": "O 100%"}, {"frequency_cm-1": 225, "symmetry": "A1 (∥ c)", "relative_intensity": 26, "raman_active": true, "kinetic_energy": "Ta 49%, Nb 29%, O 22%"}, {"frequency_cm-1": 237, "symmetry": "E (⊥ c)", "relative_intensity": 5, "raman_active": true, "kinetic_energy": "Nb 43%, O 43%"}, {"frequency_cm-1": 259, "symmetry": "E (⊥ c)", "relative_intensity": 0, "raman_active": true, "kinetic_energy": "O 42%, Sc 40%"}, {"frequency_cm-1": 284, "symmetry": "A1 (∥ c)", "relative_intensity": 80, "raman_active": true, "kinetic_energy": "O 58%, Nb 38%", "motion": "stretches Nb–O"}, {"frequency_cm-1": 290, "symmetry": "E (⊥ c)", "relative_intensity": 6, "raman_active": true, "kinetic_energy": "O 63%, Sc 29%"}, {"frequency_cm-1": 299, "symmetry": "B2", "relative_intensity": null, "raman_active": true, "kinetic_energy": "Sc 63%, O 18%, Nb 17%"}, {"frequency_cm-1": 304, "symmetry": "A1 (∥ c)", "relative_intensity": 7, "raman_active": true, "kinetic_energy": "Sc 85%"}, {"frequency_cm-1": 305, "symmetry": "B1", "relative_intensity": null, "raman_active": true, "kinetic_energy": "O 100%"}, {"frequency_cm-1": 322, "symmetry": "E (⊥ c)", "relative_intensity": 13, "raman_active": true, "kinetic_energy": "Sc 62%, Nb 20%"}, {"frequency_cm-1": 374, "symmetry": "B1", "relative_intensity": null, "raman_active": true, "kinetic_energy": "O 100%"}, {"frequency_cm-1": 376, "symmetry": "E (⊥ c)", "relative_intensity": 8, "raman_active": true, "kinetic_energy": "O 94%", "motion": "stretches Nb–O"}, {"frequency_cm-1": 404, "symmetry": "E (⊥ c)", "relative_intensity": 2, "raman_active": true, "kinetic_energy": "O 96%"}, {"frequency_cm-1": 405, "symmetry": "A2", "relative_intensity": null, "raman_active": false, "kinetic_energy": "O 100%"}, {"frequency_cm-1": 413, "symmetry": "B2", "relative_intensity": null, "raman_active": true, "kinetic_energy": "O 92%"}, {"frequency_cm-1": 421, "symmetry": "E (⊥ c)", "relative_intensity": 8, "raman_active": true, "kinetic_energy": "O 97%"}, {"frequency_cm-1": 447, "symmetry": "A1 (∥ c)", "relative_intensity": 3, "raman_active": true, "kinetic_energy": "O 98%"}, {"frequency_cm-1": 454, "symmetry": "E (⊥ c)", "relative_intensity": 62, "raman_active": true, "kinetic_energy": "O 96%", "motion": "stretches Nb–O"}, {"frequency_cm-1": 482, "symmetry": "B2", "relative_intensity": null, "raman_active": true, "kinetic_energy": "O 93%"}, {"frequency_cm-1": 500, "symmetry": "A1 (∥ c)", "relative_intensity": 4, "raman_active": true, "kinetic_energy": "O 100%", "motion": "stretches Nb–O"}, {"frequency_cm-1": 538, "symmetry": "E (⊥ c)", "relative_intensity": 32, "raman_active": true, "kinetic_energy": "O 98%", "motion": "stretches Ta–O and Nb–O"}, {"frequency_cm-1": 566, "symmetry": "B2", "relative_intensity": null, "raman_active": true, "kinetic_energy": "O 98%", "motion": "stretches Nb–O and Ta–O"}, {"frequency_cm-1": 589, "symmetry": "E (⊥ c)", "relative_intensity": 25, "raman_active": true, "kinetic_energy": "O 95%", "motion": "stretches Ta–O"}, {"frequency_cm-1": 592, "symmetry": "A1 (∥ c)", "relative_intensity": 0, "raman_active": true, "kinetic_energy": "O 99%", "motion": "stretches Ta–O and Nb–O"}, {"frequency_cm-1": 625, "symmetry": "B2", "relative_intensity": null, "raman_active": true, "kinetic_energy": "O 87%", "motion": "stretches Nb–O"}, {"frequency_cm-1": 671, "symmetry": "B2", "relative_intensity": null, "raman_active": true, "kinetic_energy": "O 91%", "motion": "stretches Ta–O"}, {"frequency_cm-1": 684, "symmetry": "A1 (∥ c)", "relative_intensity": 0, "raman_active": true, "kinetic_energy": "O 99%"}, {"frequency_cm-1": 775, "symmetry": "A1 (∥ c)", "relative_intensity": 2, "raman_active": true, "kinetic_energy": "O 100%", "motion": "stretches Ta–O"}, {"frequency_cm-1": 818, "symmetry": "B2", "relative_intensity": null, "raman_active": true, "kinetic_energy": "O 100%", "motion": "stretches Ta–O and Nb–O"}]}, "ground_state": {"method": "r²SCAN", "program": "dft", "energy_above_hull_meV_per_atom": 59, "magnetic_order": "antiferromagnetic"}, "notes_on_the_results": {"notes": ["The second strongest line, at 284 cm⁻¹, is 80% as strong as the strongest, so a small error could make them change places.", "The Born charges, as means over directions and each element's atoms, are 4.63 for Sc, 7.56 for Ta, 5.30 for Nb and −2.92 for O. A line's dipole needn't follow from the mean Born charges, since their principal values run from 4.01 to 7.31 for Nb and from −5.19 to −1.27 for O.", "The remaining notes are on the crystal's structure and ground state.", "Without a U, the gap in r²SCAN of a compound with moments on an open d shell can be several times too narrow."]}, "run_times": {"this_property": ["r²SCAN finite-difference Γ-point phonons with their ground state (36 atoms, 90 k-points, spin-polarised): 1.8 h on 16 vCPUs (Intel Xeon).", "r²SCAN single point with Berry-phase polarisation, 55 runs (36 atoms, 128 k-points, spin-polarised): 60 s to 5.5 min each on 16 vCPUs, summing to 2.1 h.", "HSE06 single point (36 atoms, 24 k-points, spin-polarised): 3.5 min on 16 vCPUs (Intel Xeon).", "HSE06 DFPT permittivity and Born charges with their ground state (36 atoms, 24 k-points, further k-points of its own for the field's response, spin-polarised): 22 min on 32 vCPUs (Intel Xeon).", "Together these used 76 vCPU-hours."]}}